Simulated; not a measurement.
{"formula": "C22H22Cl2S2", "space_group": "P-1", "property": "electric field gradients and quadrupole couplings", "method": {"name": "r²SCAN+rVV10", "program": "dft", "known_error": "In our tests on 74 crystals, 83 quadrupole couplings of various elements lay typically 10% from the measured ones, and within 25% four times in five, though small ones can be far off."}, "notes": ["The gradients are for atoms at rest. Vzz is the tensor's principal value of largest size. A coupling is the size of eQVzz/h, for the isotope's tabulated quadrupole moment Q (Stone, IAEA, INDC(NDS)-0833, 2021). A site's number counts its element's sites in the structure's order.", "Our tests had no ²H. Where water or a CH₃, NH₃ or NH₄ group turns, a measured coupling is an average, and can be far smaller.", "The remaining notes are on the crystal's structure and ground state.", "In a crystal of molecules, the gap in r²SCAN+rVV10 was typically 35 to 45% narrower than by G₀W₀ in our tests."], "caution": "Some of these results are doubtful; see the notes after them.", "values": {"sites": {"C1": {"Vzz_1e21_V_per_m2": 3.55, "asymmetry": 0.33}, "C2": {"Vzz_1e21_V_per_m2": -2.06, "asymmetry": 0.16}, "C3": {"Vzz_1e21_V_per_m2": -2.25, "asymmetry": 0.14}, "C4": {"Vzz_1e21_V_per_m2": 1.5, "asymmetry": 0.59}, "C5": {"Vzz_1e21_V_per_m2": 0.43, "asymmetry": 0.44}, "C6": {"Vzz_1e21_V_per_m2": 1.0, "asymmetry": 0.21}, "C7": {"Vzz_1e21_V_per_m2": 2.52, "asymmetry": 0.37}, "C8": {"Vzz_1e21_V_per_m2": -0.46, "asymmetry": 0.53}, "C9": {"Vzz_1e21_V_per_m2": 0.58, "asymmetry": 0.88}, "C10": {"Vzz_1e21_V_per_m2": 2.15, "asymmetry": 0.37}, "C11": {"Vzz_1e21_V_per_m2": 2.65, "asymmetry": 0.26}, "H1": {"Vzz_1e21_V_per_m2": 2.83, "asymmetry": 0.02, "isotope": "2H", "quadrupole_coupling_size_MHz": 0.196, "highest_NQR_line_MHz": 0.148}, "H2": {"Vzz_1e21_V_per_m2": 2.8, "asymmetry": 0.02, "isotope": "2H", "quadrupole_coupling_size_MHz": 0.193, "highest_NQR_line_MHz": 0.146}, "H3": {"Vzz_1e21_V_per_m2": 2.69, "asymmetry": 0.04, "isotope": "2H", "quadrupole_coupling_size_MHz": 0.186, "highest_NQR_line_MHz": 0.141}, "H4": {"Vzz_1e21_V_per_m2": 2.73, "asymmetry": 0.02, "isotope": "2H", "quadrupole_coupling_size_MHz": 0.189, "highest_NQR_line_MHz": 0.143}, "H5": {"Vzz_1e21_V_per_m2": 2.69, "asymmetry": 0.03, "isotope": "2H", "quadrupole_coupling_size_MHz": 0.186, "highest_NQR_line_MHz": 0.141}, "H6": {"Vzz_1e21_V_per_m2": 2.92, "asymmetry": 0.08, "isotope": "2H", "quadrupole_coupling_size_MHz": 0.202, "highest_NQR_line_MHz": 0.156}, "H7": {"Vzz_1e21_V_per_m2": 2.9, "asymmetry": 0.07, "isotope": "2H", "quadrupole_coupling_size_MHz": 0.2, "highest_NQR_line_MHz": 0.154}, "H8": {"Vzz_1e21_V_per_m2": 2.78, "asymmetry": 0.02, "isotope": "2H", "quadrupole_coupling_size_MHz": 0.192, "highest_NQR_line_MHz": 0.146}, "H9": {"Vzz_1e21_V_per_m2": 2.67, "asymmetry": 0.03, "isotope": "2H", "quadrupole_coupling_size_MHz": 0.185, "highest_NQR_line_MHz": 0.14}, "H10": {"Vzz_1e21_V_per_m2": 2.72, "asymmetry": 0.02, "isotope": "2H", "quadrupole_coupling_size_MHz": 0.188, "highest_NQR_line_MHz": 0.142}, "H11": {"Vzz_1e21_V_per_m2": 2.7, "asymmetry": 0.02, "isotope": "2H", "quadrupole_coupling_size_MHz": 0.186, "highest_NQR_line_MHz": 0.141}, "S": {"Vzz_1e21_V_per_m2": 16.8, "asymmetry": 0.77, "isotope": "33S", "quadrupole_coupling_size_MHz": 28.2, "highest_NQR_line_MHz": 15.4}, "Cl": {"Vzz_1e21_V_per_m2": 35.1, "asymmetry": 0.13, "Vzz_axis": "towards a neighbouring C", "isotope": "35Cl", "quadrupole_coupling_size_MHz": 69.3, "highest_NQR_line_MHz": 34.8}}}, "structure": {"cell": {"a": 5.223, "b": 7.706, "c": 11.87, "alpha": 100.67, "beta": 91.72, "gamma": 102.82}, "sites": [["C", "2i", 0.0732, 0.4991, 0.2976], ["C", "2i", 0.0654, 0.3753, 0.7189], ["C", "2i", 0.2332, 0.7203, 0.4593], ["C", "2i", 0.2492, 0.5477, 0.3997], ["C", "2i", 0.3003, 0.9205, 0.101], ["C", "2i", 0.2611, 0.3881, 0.8159], ["C", "2i", 0.3806, 0.8053, 0.563], ["C", "2i", 0.4257, 0.7583, 0.0887], ["C", "2i", 0.387, 0.2264, 0.8073], ["C", "2i", 0.4248, 0.4558, 0.4467], ["C", "2i", 0.4525, 0.2821, 0.3915], ["H", "2i", 0.1656, 0.9123, 0.027], ["H", "2i", 0.1899, 0.9297, 0.1777], ["H", "2i", 0.165, 0.4063, 0.8969], ["H", "2i", 0.2736, 0.632, 0.0787], ["H", "2i", 0.2341, 0.1005, 0.7985], ["H", "2i", 0.3389, 0.2158, 0.3117], ["H", "2i", 0.3628, 0.9383, 0.6062], ["H", "2i", 0.4509, 0.047, 0.1106], ["H", "2i", 0.4148, 0.513, 0.8213], ["H", "2i", 0.5333, 0.7475, 0.0108], ["H", "2i", 0.5054, 0.7857, 0.2705], ["S", "2i", 0.0149, 0.8122, 0.391], ["Cl", "2i", -0.0225, 0.699, 0.8056]], "relaxed_in": "r²SCAN+rVV10", "starting_structure": "a measured one from the Crystallography Open Database"}, "ground_state": {"method": "r²SCAN+rVV10", "program": "dft", "energy_above_hull_meV_per_atom": 108, "magnetic_order": "none"}, "notes_on_the_results": {"notes": ["By Löwdin's projections, Cl's p orbital along the axis of Vzz holds 1.28 electrons, and the two across it 1.93 each on average. These counts move charge from anions to cations, so they compare only between sites with like neighbours, and to about 0.03 electron. In our tests such counts followed large changes of a gradient, but not always those of about 10%.", "Where the asymmetry is near 1, Vzz's sign and axis say little."]}, "run_times": {"this_property": ["r²SCAN+rVV10 single point with electric field gradients (48 atoms, 105 k-points): 15 s on 16 vCPUs (AMD EPYC).", "r²SCAN+rVV10 single point (48 atoms, 105 k-points): 28 s on 16 vCPUs (AMD EPYC).", "Together these used 11 vCPU-minutes."]}}